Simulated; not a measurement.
{"formula": "Sc6Co16Si7", "space_group": "Fm-3m", "property": "electric field gradients and quadrupole couplings", "method": {"name": "r²SCAN", "program": "dft", "known_error": "In our tests on 74 crystals, none a known magnet or with a U, 83 quadrupole couplings lay typically 10% from the measured ones, but small ones can be far off, and in four salts with nearly degenerate d orbitals Fe's Mössbauer splittings were mostly 1.6 to 3 times too large."}, "notes": ["The gradients are for atoms at rest. Vzz is the tensor's principal value of largest size. A coupling is the size of eQVzz/h, for the isotope's tabulated quadrupole moment Q (Stone, IAEA, INDC(NDS)-0833, 2021). A site's number counts its element's sites in the structure's order.", "The gradients are those of the magnetic state, whose order, uneven filling of the orbitals or slight distortion can give a site a gradient or an asymmetry that the structure's symmetry forbids. Where it makes a site's atoms differ, the largest is given. An NQR line leaves out the hyperfine field of that order, which would split it.", "The remaining notes are on the crystal's structure and ground state.", "r²SCAN can give a metal moments that are too large, or that the real one lacks, and can choose the wrong order."], "values": {"sites": {"Sc": {"Vzz_1e21_V_per_m2": 2.36, "asymmetry": 0.0, "Vzz_axis": "along ⟨100⟩", "isotope": "45Sc", "quadrupole_coupling_size_MHz": 12.6, "highest_NQR_line_MHz": 2.69}, "Co1": {"Vzz_1e21_V_per_m2": 0.74, "asymmetry": 0.0, "isotope": "59Co", "quadrupole_coupling_size_MHz": 7.47, "highest_NQR_line_MHz": 1.6}, "Co2": {"Vzz_1e21_V_per_m2": 2.66, "asymmetry": 0.0, "isotope": "59Co", "quadrupole_coupling_size_MHz": 27.0, "highest_NQR_line_MHz": 5.79}, "Si1": {"Vzz_1e21_V_per_m2": 0.0}, "Si2": {"Vzz_1e21_V_per_m2": -2.35, "asymmetry": 0.76}}}, "structure": {"cell": {"a": 11.363}, "sites": [["Sc", "24e", 0.2838, 0, 0], ["Co", "32f", 0.1205, 0.1205, 0.1205], ["Co", "32f", 0.3266, 0.3266, 0.3266], ["Si", "4a", 0, 0, 0], ["Si", "24d", 0, 0.25, 0.25]], "relaxed_in": "r²SCAN", "starting_structure": "a calculated one from the Materials Project"}, "ground_state": {"method": "r²SCAN", "program": "dft", "energy_above_hull_meV_per_atom": 0, "magnetic_order": "antiferromagnetic"}, "notes_on_the_results": {"notes": ["Among the atoms of Sc, Vzz lies along 3 different directions.", "At Co1, Co2 and Si2, a coarser mesh of k-points may change the gradient by up to a quarter, or by 0.04 × 10²¹ V/m² where it is small."]}, "run_times": {"this_property": ["r²SCAN single point with electric field gradients, 2 runs (29 atoms, spin-polarised): 50 s (5×5×5 k-mesh) and 1.9 min (7×7×7 k-mesh) on 16 vCPUs (AMD EPYC)."]}}